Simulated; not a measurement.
{"formula": "Ti2CrAu", "space_group": "P4/mmm", "property": "magnetic moments under pressure", "method": {"name": "r²SCAN, from cells of slightly less and more volume with the shape and atoms relaxed, at 0 K", "program": "dft", "known_error": "In our tests of r²SCAN on three strongly magnetic metals, the net moment's fall with pressure was within 12% of the measured one in two of them, but three times too small in YFe₂, and in 29 crystals whose d ln m/d ln V was 1 or more, another meta-GGA found no magnetic order in half, and typically differed by a factor of two in the rest."}, "notes": ["The values leave out spin–orbit coupling.", "The remaining notes are on the crystal's structure and ground state.", "r²SCAN puts the magnetic metals Cr, Fe and Co too low in energy beside many of their compounds, so one that has been made can seem unstable, most of all where that element is among its competing phases.", "r²SCAN can give a metal moments that are too large, or that the real one lacks, and can choose the wrong order."], "structure": {"cell": {"a": 3.128, "c": 6.293}, "sites": [["Ti", "2g", 0, 0, 0.2238], ["Cr", "1c", 0.5, 0.5, 0], ["Au", "1d", 0.5, 0.5, 0.5]], "relaxed_in": "r²SCAN", "starting_structure": "a calculated one from the Alexandria database"}, "values": {"log_moment_slope_with_log_volume": 6.5, "hydrostatic_bulk_modulus_GPa": 138}, "ground_state": {"method": "r²SCAN", "program": "dft", "energy_above_hull_meV_per_atom": 91, "magnetic_order": "ferrimagnetic"}, "notes_on_the_results": {"notes": ["With 2% less and more volume (steps of 0.02 in ln V), and the shape and atoms relaxed, in the same magnetic order, the pressure changes by +2.93 and −2.61 GPa, which is a bulk modulus of 138 GPa. Each 1% of volume changes a by 0.31% and c by 0.39%.", "The integral of the spin density's size, which is 0.62 μB per atom, changes by −12.87% when squeezed and by +13.13% when stretched, so d ln m/d ln V is 6.50. The net moment changes by −0.015 and +0.019 μB per formula unit."]}, "run_times": {"this_property": ["r²SCAN relaxation in a fixed cell, 5 runs (4 atoms, 3,388 k-points, spin-polarised): from 10 s (1 step) to 23 s (3 steps) on 16 vCPUs, summing to 86 s."]}}